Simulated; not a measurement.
{"formula": "LaCeOs2P2O2", "space_group": "P4mm", "property": "orbital make-up of the electronic states", "method": {"name": "r²SCAN, with Löwdin's projections of the states", "program": "our DFT code", "known_error": "In our tests on 61 crystals, our DFT code and VASP agreed within 0.05 eV on a centre and 1 point on a share nine times in ten, but another choice of orbitals often changes a share by 10 to 60% of itself, and typically moves a centre by 0.1 eV, or by 0.3 for an early metal's d and 0.7 for a metal's p."}, "notes": ["Our DFT code projects the states on free atoms' orbitals, made orthogonal by Löwdin's method, and our own script averages over energy, so counts and shares are approximate.", "A shell's centre is the mean energy of the middle 80% of its filled states, over all its element's atoms, and its marks are the means around their 10% and 90% points. Its count includes its share of the bonds, so a formally empty shell has one too.", "What a shell has below the lowest energy that is counted, as in the 2s bands of N, O and F, is left out, so its count can be short.", "Energies are from the Fermi level, and states are counted down to −12 eV. A shell may have gaps between its marks, so its centre is a mean and needn't be a level. Weight in a distant band can pull a mark far out, and the centre too.", "Densities of states are of both spins, and are converged to about 5%, except beside narrow peaks and in dips. Those at the Fermi level are averaged over about 0.1 eV, so beside a steep edge they take in its tail.", "The rest of the states lies in shells that aren't named, such as most elements' outer s, or in no orbital, as between the atoms. Most metals' empty p shells aren't projected on, so their neighbours' counts and shares take in part of that weight.", "The d shells of La and Ce are wide enough to take in part of the neighbours' states, so their weight in the filled states and at the Fermi level can be too high.", "The f shell of La is empty in the free atom, so its count is mixed in from other states, and its weight in the filled states and at the Fermi level depends much on the projection.", "These states are calculated without spin–orbit coupling, which would split Ce 4f and Os 5d.", "The remaining notes are on the crystal's structure and ground state.", "r²SCAN leaves the 4f electron of trivalent Ce at the Fermi level, which can make an insulator a metal. A partly filled 4f shell has several states in r²SCAN, and a calculation can end in one that is up to 0.1 eV per atom above the lowest.", "r²SCAN can give a metal moments that are too large, or that the real one lacks, and can choose the wrong order."], "caution": "The crystal's structure or ground state is in some doubt; see the notes after the results.", "structure": {"cell": {"a": 4.048, "c": 8.276}, "sites": [["La", "1a", 0, 0, 0], ["Ce", "1b", 0.5, 0.5, 0.2937], ["Os", "2c", 0.5, 0, 0.6432], ["P", "1a", 0, 0, 0.5031], ["P", "1b", 0.5, 0.5, 0.7849], ["O", "2c", 0.5, 0, 0.1542]], "relaxed_in": "r²SCAN", "starting_structure": "a calculated one from the Open Quantum Materials Database"}, "values": {"filled_shells": {"La 5d": {"electrons_per_atom": 1.4, "centre_eV": -4.3, "lower_mark_eV": -6.1, "upper_mark_eV": -1.3}, "La 4f": {"electrons_per_atom": 0.2, "centre_eV": -3.35, "lower_mark_eV": -5.0, "upper_mark_eV": -0.8}, "Ce 5d": {"electrons_per_atom": 1.5, "centre_eV": -4.42, "lower_mark_eV": -6.1, "upper_mark_eV": -1.4}, "Ce 4f": {"electrons_per_atom": 1.1, "centre_eV": -0.99, "lower_mark_eV": -4.2, "upper_mark_eV": 0.0}, "Os 5d": {"electrons_per_atom": 7.2, "centre_eV": -3.07, "lower_mark_eV": -6.4, "upper_mark_eV": -0.8}, "P 3p": {"electrons_per_atom": 3.4, "centre_eV": -4.77, "lower_mark_eV": -6.7, "upper_mark_eV": -1.8}, "O 2p": {"electrons_per_atom": 4.7, "centre_eV": -4.33, "lower_mark_eV": -5.2, "upper_mark_eV": -3.4}}, "states_at_the_fermi_level_per_eV_per_atom": 0.54, "mean_states_per_eV_per_atom_in_ranges_from_the_fermi_level": {"−1.5 to 0 eV": 0.53, "−0.3 to 0 eV": 0.46, "0 to 0.3 eV": 0.31, "0 to 1.5 eV": 1.04}, "shares_at_the_fermi_level_percent": {"Ce 4f": 62, "Os 5d": 22, "P 3p": 6, "Ce 5d": 2, "La 5d": 2, "O 2p": 1, "La 4f": 1, "the rest": 4}, "states_at_the_fermi_level_per_eV_per_atom_of_its_element": {"La 5d": 0.11, "La 4f": 0.031, "Ce 5d": 0.11, "Ce 4f": 2.68, "Os 5d": 0.47, "P 3p": 0.12, "O 2p": 0.032}}, "ground_state": {"method": "r²SCAN", "program": "our DFT code", "energy_above_hull_meV_per_atom": 0, "magnetic_order": "antiferromagnetic", "kind_of_order_is_decided_in_this_method": false}, "notes_on_the_results": {"notes": ["Within 1.5 eV of the Fermi level the density of states, per eV and atom and averaged over about 0.1 eV, is highest (2.80) at +1.40 eV. Within 1.5 eV of the Fermi level it is lowest (0.22) at +0.30 eV.", "The remaining notes are on the crystal's structure and ground state.", "The magnetic order is undecided, since the lowest states are too close to rank with confidence."]}, "run_times": {"this_property": ["Our DFT code, r²SCAN single point with density of states (16 atoms, 225 k-points, 1,024-point k-mesh for the density of states, spin-polarised): 2.1 min on 16 vCPUs (Intel Xeon)."]}}